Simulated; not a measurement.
{"formula": "HgZnO2", "space_group": "R-3m", "property": "elastic stiffness", "method": {"name": "r²SCAN, from the stresses under strains of about 1% with the atoms relaxed, at 0 K", "program": "dft", "known_error": "In our tests of r²SCAN on semiconductors and insulators without moments, the bulk modulus was typically 6% from the measured one (167 crystals), and the shear modulus 4%, mostly too high (57)."}, "notes": ["The constants are the independent ones, in Voigt's notation, with x along a and y in the plane of a and b.", "The values leave out spin–orbit coupling.", "The remaining notes are on the crystal's structure and ground state.", "The gap of an oxide of Zn, Cd, In or tetravalent Sn in r²SCAN is often half the real one."], "structure": {"cell": {"a": 3.207, "c": 18.123}, "sites": [["Hg", "3a", 0, 0, 0], ["Zn", "3b", 0, 0, 0.5], ["O", "6c", 0, 0, 0.1095]], "relaxed_in": "r²SCAN", "starting_structure": "a calculated one from the Alexandria database"}, "values": {"bulk_modulus_GPa": null, "shear_modulus_GPa": null, "young_modulus_GPa": null, "poisson_ratio": null, "elastically_stable": null, "elastic_constants_GPa": {"C11": 147, "C12": 69.6, "C13": 82.6, "C33": 414, "C44": 0.2, "C14": 3.1}, "density_g_per_cm3": 9.2}, "ground_state": {"method": "r²SCAN", "program": "dft", "energy_above_hull_meV_per_atom": 58, "magnetic_order": "none"}, "notes_on_the_results": {"notes": ["No moduli are given, since the strain ε₄ costs too little to tell whether the crystal is mechanically stable."]}, "run_times": {"this_property": ["r²SCAN relaxation in a fixed cell for the elastic constants, 3 runs (4 atoms, 432 k-points): from 4 s (1 step) to 17 s (4 steps) on 4 vCPUs, summing to 27 s.", "r²SCAN relaxation in a fixed cell for the elastic constants, 2 runs (4 atoms, 432 k-points): 3 s (3 steps) and 3 s (4 steps) on one H100 GPU.", "Together these used 1.8 vCPU-minutes and 6 s of an H100."]}}